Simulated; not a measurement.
{"formula": "Ru2FeGa", "space_group": "P4/mmm", "property": "electric field gradients and quadrupole couplings", "method": {"name": "r²SCAN", "program": "dft", "known_error": "In our tests on 74 crystals, none a known magnet or with a U, 83 quadrupole couplings lay typically 10% from the measured ones, but small ones can be far off, and in four salts with nearly degenerate d orbitals Fe's Mössbauer splittings were mostly 1.6 to 3 times too large."}, "notes": ["The gradients are for atoms at rest. Vzz is the tensor's principal value of largest size. A coupling is the size of eQVzz/h, for the isotope's tabulated quadrupole moment Q (Stone, IAEA, INDC(NDS)-0833, 2021).", "The remaining notes are on the crystal's structure and ground state.", "r²SCAN puts the magnetic metals Cr, Fe and Co too low in energy beside many of their compounds, so one that has been made can seem unstable, most of all where that element is among its competing phases.", "r²SCAN can give a metal moments that are too large, or that the real one lacks, and can choose the wrong order."], "caution": "Some of these results are doubtful; see the notes after them.", "structure": {"cell": {"a": 4.2, "c": 2.984}, "sites": [["Ru", "2e", 0, 0.5, 0.5], ["Fe", "1a", 0, 0, 0], ["Ga", "1c", 0.5, 0.5, 0]], "relaxed_in": "r²SCAN", "starting_structure": "a calculated one from the Alexandria database"}, "values": {"sites": {"Ru": {"Vzz_1e21_V_per_m2": -3.23, "asymmetry": 0.37, "isotope": "101Ru", "quadrupole_coupling_size_MHz": 35.9, "highest_NQR_line_MHz": 10.5}, "Fe": {"Vzz_1e21_V_per_m2": -0.98, "asymmetry": 0.0}, "Ga": {"Vzz_1e21_V_per_m2": 1.73, "asymmetry": 0.0, "Vzz_axis": "along c", "isotope": "69Ga", "quadrupole_coupling_size_MHz": 7.15, "highest_NQR_line_MHz": 3.58}}}, "ground_state": {"method": "r²SCAN", "program": "dft", "energy_above_hull_meV_per_atom": 32, "magnetic_order": "antiferromagnetic"}, "notes_on_the_results": {"notes": ["By Löwdin's projections, Ga's p orbital along the axis of Vzz holds 0.73 electrons, and the two across it 0.86 each on average. These counts move charge from anions to cations, so they compare only between sites with like neighbours, and to about 0.03 electron. In our tests an imbalance of under 0.2 electron followed the gradient poorly.", "At Ru and Fe, a coarser mesh of k-points may change the gradient by up to a quarter, or by 0.04 × 10²¹ V/m² where it is small.", "The gradients are those of the magnetic state, whose order, uneven filling of the orbitals or slight distortion can give a site a gradient or an asymmetry that the structure's symmetry forbids. Where it makes a site's atoms differ, the largest is given. Vzz runs from −3.23 to +0.94 at Ru. An NQR line leaves out the hyperfine field of that order, which would split it.", "The remaining notes are on the crystal's structure and ground state.", "The crystal lies 32 meV per atom above another structure of this formula, one from the Materials Project in space group Fm-3m."]}, "run_times": {"this_property": ["r²SCAN single point with electric field gradients, 2 runs (16 atoms, spin-polarised): 28 s (432 k-points) and 1.7 min (968 k-points) on 16 vCPUs (Intel Xeon).", "r²SCAN single point (16 atoms, 1,024 k-points, spin-polarised): 73 s on 16 vCPUs (Intel Xeon).", "Together these used 54 vCPU-minutes."]}}